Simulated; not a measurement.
{"formula": "La2Ni3", "space_group": "Cmce", "property": "Raman spectrum", "method": {"name": "harmonic modes at Γ, from force constants by perturbation theory in r²SCAN", "program": "The DFT code, with our own scripts for the modes and their symmetries", "known_error": "In our tests on 8 metals, half of 23 measured Raman lines were met within 2.1%, but three were 13 to 15% off."}, "notes": ["The lines' areas aren't calculated.", "The k-points can move a metal's low modes far: in our tests a denser mesh raised one by half in one metal, and made a large imaginary one real in another.", "Wavevectors q are in the reciprocal axes of the conventional cell."], "caution": "Some of these results are doubtful; see the notes after them.", "values": {"lines_allowed_by_symmetry": 12, "strongest_line_cm-1": null, "strongest_line_percent_of_area": null, "strongest_line_efficiency_1e-9_per_cm_per_sr": null, "total_efficiency_1e-9_per_cm_per_sr": null, "lines": [{"frequency_cm-1": 62, "symmetry": "B3g", "kinetic_energy_and_motion": "La 92%"}, {"frequency_cm-1": 65, "symmetry": "B1g", "kinetic_energy_and_motion": "Ni 61%, La 39%"}, {"frequency_cm-1": 73, "symmetry": "B1g", "kinetic_energy_and_motion": "La 61%, Ni 39%"}, {"frequency_cm-1": 85, "symmetry": "Ag", "kinetic_energy_and_motion": "Ni 51%, La 49%"}, {"frequency_cm-1": 95, "symmetry": "B2g", "kinetic_energy_and_motion": "La 68%, Ni 32%"}, {"frequency_cm-1": 103, "symmetry": "B3g", "kinetic_energy_and_motion": "La 88%"}, {"frequency_cm-1": 105, "symmetry": "Ag", "kinetic_energy_and_motion": "La 88%"}, {"frequency_cm-1": 124, "symmetry": "B2g", "kinetic_energy_and_motion": "Ni 68%, La 32%"}, {"frequency_cm-1": 140, "symmetry": "Ag", "kinetic_energy_and_motion": "La 63%, Ni 37%"}, {"frequency_cm-1": 150, "symmetry": "B3g", "kinetic_energy_and_motion": "Ni 83%, La 17%"}, {"frequency_cm-1": 152, "symmetry": "B1g", "kinetic_energy_and_motion": "Ni 100%"}, {"frequency_cm-1": 212, "symmetry": "B3g", "kinetic_energy_and_motion": "Ni 96%"}], "optical_modes_by_where_symmetry_allows_them": {"Raman": "3Ag + 3B1g + 2B2g + 4B3g", "infrared": "5B1u + 4B2u + 3B3u", "neither Raman nor infrared": "3Au"}}, "structure": {"cell": {"a": 4.96, "b": 9.621, "c": 7.943}, "sites": [["La", "8f", 0, 0.1539, 0.4052], ["Ni", "4a", 0, 0, 0], ["Ni", "8e", 0.25, 0.4113, 0.25]], "relaxed_in": "r²SCAN", "starting_structure": "a measured one from the Crystallography Open Database"}, "ground_state": {"method": "r²SCAN", "program": "dft", "energy_above_hull_meV_per_atom": 3, "magnetic_order": "none"}, "notes_on_the_results": {"notes": ["In r²SCAN the crystal has no gap, so any laser would be in resonance.", "Its harmonic spectrum, by frozen waves, leaves it unsettled whether any mode is imaginary. The lowest came out at 9i cm⁻¹ at q = (0, 1/2, 0)."]}, "run_times": {"this_property": ["r²SCAN DFPT Γ-point phonons with their ground state (10 atoms, 480 k-points): 40 min on 16 vCPUs (Intel Xeon)."]}}